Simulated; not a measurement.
{"formula": "Ba7Ca2Mn3Cr2O20", "space_group": "C2/m", "property": "Bader charges", "method": {"name": "r²SCAN+U (U = 1.7 eV on Mn and 1 eV on Cr), with Bader's analysis of the density", "program": "our DFT code", "known_error": "In our tests on over 100 crystals, our DFT code's and VASP's mean charges of an element differed by 0.01 e in the median, and by about 0.3 e at most, in perchlorates, where our DFT code's match a calculation with all the electrons."}, "notes": ["Sites are numbered by element in the order of the structure's list, and are given only where an element's atoms differ by 0.05 e or more.", "A Bader charge is not an oxidation state: in a salt it's usually smaller, and in an alloy it also counts how the atoms share the space.", "Our own script averages the atoms' charges, and gives any maximum of the density on a bond between two like atoms of a non-metal or metalloid to those atoms.", "The remaining notes are on the crystal's structure and ground state.", "In our tests on oxides, the gap in r²SCAN with a U missed measured ones by 0.5 eV on average, and was about as often too wide as too narrow.", "r²SCAN+U can choose the wrong magnetic order, or give one to a crystal that really has none.", "With a U, an order of the d orbitals can distort a crystal far more than it really does."], "values": {"mean_charges_e": {"Ba": 1.6, "Ca": 1.55, "Mn": 1.95, "Cr": 2.07, "O": -1.22}, "charges_of_unlike_sites_e": {"Ba1": 1.66, "Ba2": 1.61, "Ba3": 1.59, "Ba4": 1.58, "O1": -1.17, "O2": -1.3, "O3": -1.07, "O4": -1.23, "O5": -1.3, "O6": -1.23, "O7": -1.17}, "mean_basin_volumes_Å3": {"Ba": 23.3, "Ca": 11.1, "Mn": 6.6, "Cr": 7.6, "O": 14.2}}, "structure": {"cell": {"a": 10.091, "b": 5.83, "c": 17.488, "beta": 101.14}, "sites": [["Ba", "2a", 0, 0, 0], ["Ba", "4i", 0.1456, 0, 0.437], ["Ba", "4i", 0.2271, 0, 0.6801], ["Ba", "4i", 0.388, 0, 0.1652], ["Ca", "4i", 0.0739, 0, 0.2235], ["Mn", "2d", 0, 0.5, 0.5], ["Mn", "4i", 0.4508, 0, 0.3529], ["Cr", "4i", 0.303, 0, 0.909], ["O", "4i", 0.1317, 0, 0.8743], ["O", "4i", 0.278, 0, 0.293], ["O", "4i", 0.3289, 0, 0.0059], ["O", "4i", 0.3769, 0, 0.5698], ["O", "8j", 0.0072, 0.2708, 0.293], ["O", "8j", 0.0966, 0.2804, 0.5698], ["O", "8j", 0.1289, 0.2649, 0.1271]], "relaxed_in": "r²SCAN+U (U = 1.7 eV on Mn and 1 eV on Cr)", "starting_structure": "a calculated one from the Materials Project"}, "ground_state": {"method": "r²SCAN+U", "program": "our DFT code", "energy_above_hull_meV_per_atom": 0, "magnetic_order": "antiferromagnetic"}, "notes_on_the_results": {"notes": ["The remaining notes are on the crystal's structure and ground state.", "The crystal's relaxation began in space group R-3m with 34 atoms in the primitive cell, and didn't keep that symmetry."]}, "run_times": {"this_property": ["Our DFT code, r²SCAN+U single point with Bader charges (68 atoms, 49 k-points, spin-polarised): 5.5 min on 16 vCPUs (AMD EPYC)."]}}